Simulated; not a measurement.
{"formula": "Ba3CaNb2O9", "space_group": "P-3m1", "property": "Seebeck coefficient against doping and temperature", "of": {"carriers": "holes"}, "method": {"name": "Boltzmann equation at a constant relaxation time, on r²SCAN's bands with spin–orbit coupling", "program": "The DFT code and BoltzTraP2 26.3.1", "known_error": "In our only tests with gaps over 1 eV in r²SCAN, on three oxides and TiCoSb, whose gaps reach 2.2 eV, it fell short of all 14 measured coefficients, typically by a third."}, "notes": ["BoltzTraP2 interpolated the bands from 167 k-points that symmetry leaves distinct, and misses further points near the edges by about 1 meV.", "Each mass is that of one parabolic band with as many holes and the same conductivity or Seebeck coefficient.", "The values without an axis are for grains of all orientations side by side.", "While one sign of carrier conducts, the coefficient depends on how the relaxation time changes with energy, and not on its length. The second set of values has scattering in proportion to the density of states, which in doped crystals missed measurements by more, nearly always falling short, and sometimes had the wrong sign.", "Doping only moves the Fermi level in the static crystal's bands, which is crude at 10²¹ per cm³. Phonon drag and polarons are left out, and whether the crystal can be so doped or so heated isn't calculated.", "The remaining notes are on the crystal's structure and ground state.", "In a wide-gap oxide of Ti, V, Nb, Ta, Mo or W, the gap in r²SCAN is typically 0 to 15% below the measured edge of absorption, by our tests."], "caution": "Some of these results are doubtful; see the notes after them.", "structure": {"cell": {"a": 5.913, "c": 7.303}, "sites": [["Ba", "1a", 0, 0, 0], ["Ba", "2d", "1/3", "2/3", 0.3271], ["Ca", "1b", 0, 0, 0.5], ["Nb", "2d", "1/3", "2/3", 0.8295], ["O", "3e", 0.5, 0, 0], ["O", "6i", 0.177, 0.823, 0.6867]], "relaxed_in": "r²SCAN", "starting_structure": "a calculated one from the Materials Project"}, "values": {"net_doping_per_cm3": [1e+18, 1e+19, 1e+20, 1e+21], "seebeck_coefficient_microvolt_per_K": {"300 K": [756, 558, 360, 170], "600 K": [818, 619, 421, 223], "900 K": [850, 651, 453, 254]}, "seebeck_coefficient_with_scattering_by_density_of_states_microvolt_per_K": {"300 K": [692, 495, 303, 141], "600 K": [792, 594, 396, 205], "900 K": [832, 634, 436, 240]}, "seebeck_coefficient_by_axis_microvolt_per_K": {"a": {"300 K": [760, 561, 364, 174], "600 K": [824, 626, 427, 230], "900 K": [856, 658, 460, 261]}, "c": {"300 K": [748, 549, 352, 160], "600 K": [800, 602, 404, 204], "900 K": [829, 631, 432, 233]}}, "conductivity_over_relaxation_time_1e18_per_ohm_m_s": {"300 K": [0.011, 0.11, 1.1, 11], "600 K": [0.0099, 0.099, 0.99, 9.6], "900 K": [0.0087, 0.087, 0.86, 8.4]}, "conductivity_over_relaxation_time_by_axis_1e18_per_ohm_m_s": {"a": {"300 K": [0.012, 0.12, 1.2, 12], "600 K": [0.011, 0.11, 1.1, 11], "900 K": [0.0098, 0.098, 0.98, 9.6]}, "c": {"300 K": [0.01, 0.1, 1.0, 9.5], "600 K": [0.008, 0.08, 0.79, 7.5], "900 K": [0.0064, 0.064, 0.63, 6.0]}}, "fermi_level_below_the_valence_band_top_eV": {"300 K": [-0.15, -0.09, -0.03, 0.04], "600 K": [-0.37, -0.25, -0.13, 0.0], "900 K": [-0.6, -0.43, -0.25, -0.06]}, "conductivity_mass_in_electron_masses": {"300 K": [2.5, 2.5, 2.5, 2.6], "600 K": [2.8, 2.8, 2.9, 2.9], "900 K": [3.3, 3.3, 3.3, 3.4]}, "seebeck_mass_in_electron_masses": {"300 K": [7.6, 7.6, 7.6, 7.4], "600 K": [6.1, 6.1, 6.1, 5.8], "900 K": [5.3, 5.3, 5.2, 5.1]}, "highest_power_factor_over_relaxation_time_1e10_W_per_m_K2_s": {"300 K": 32, "600 K": 48, "900 K": 54}, "doping_at_that_power_factor_per_cm3": {"300 K": 1e+21, "600 K": 1e+21, "900 K": 1e+21}, "seebeck_coefficient_at_that_power_factor_microvolt_per_K": {"300 K": 170, "600 K": 223, "900 K": 254}, "gap_of_these_bands_eV": 3.31}, "ground_state": {"method": "r²SCAN", "program": "dft", "energy_above_hull_meV_per_atom": 0, "magnetic_order": "none"}, "notes_on_the_results": {"notes": ["The bands have a gap of 3.31 eV, against a gap of 3.32 eV without spin–orbit coupling.", "Within 0.3 eV of their top, the valence bands have maxima at A (one valley, shared by 2 bands), at A (one valley, 0.02 eV lower) and at Γ (one valley, 0.28 eV lower). Valleys with a barrier of under 15 meV between them count as one.", "The highest power factor is sought among the dopings of 10¹⁷ to 10²¹ per cm³ that give the coefficient the carriers' own sign, and leave the Fermi level within 0.5 eV of the gap. At 300, 600 and 900 K it is still rising at one of those limits."]}, "run_times": {"this_property": ["r²SCAN+SOC single point with band energies, 2 runs (15 atoms, 4×4×4 k-mesh): 14 s (bands at 31 k-points) and 46 s (bands at 176 k-points) on 16 vCPUs (AMD EPYC).", "BoltzTraP2, band interpolation and Boltzmann transport (15 atoms, 16 bands, 167 irreducible k-points): 6 s on 4 vCPUs (AMD EPYC).", "BoltzTraP2, band interpolation and search for valleys (15 atoms, 16 bands, 167 irreducible k-points): 2 s on 4 vCPUs (AMD EPYC).", "Together these used 17 vCPU-minutes."]}}